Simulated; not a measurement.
{"formula": "YGaS3", "space_group": "Ama2", "property": "vacancy", "of": {"defect": "Ga vacancy", "charge": 0}, "method": {"name": "r²SCAN+rVV10 supercell, relaxed in a fixed cell", "program": "our DFT code", "known_error": "In 25 pure metals the vacancy's energy was 0.3 eV from the measured one on average and up to 1.1 eV off, and five vacancies other than O's in compounds with a gap were 0.2 to 1.1 eV too low; no alloy or metallic compound was checked, and of magnetic compounds only two oxides, whose O vacancies were 0.3 and 0.9 eV too high."}, "notes": ["It is in a supercell of 60 atoms that repeats every 11.5 Å.", "In the compound the chemical potential of Ga is at most its element's, and wherever it is lower, the vacancy costs less by as much.", "Only the neutral defect was calculated, though in a crystal with a gap a charged one may cost less.", "The remaining notes are on the crystal's structure and ground state.", "The gap in r²SCAN+rVV10 is typically 20 to 30% too narrow, by our tests."], "caution": "Some of these results are doubtful; see the notes after them.", "values": {"formation_energy_with_its_atom_put_in_its_element_eV": 4.85, "the_same_with_no_atom_moved_eV": 5.89, "element_as": "α-Ga (space group Cmce)", "change_of_net_moment_muB": 1.0, "is_lower_by_another_search": true}, "structure": {"cell": {"a": 3.861, "b": 20.722, "c": 6.328}, "sites": [["Y", "4b", 0.25, 0.1698, 0], ["Ga", "4b", 0.25, 0.3834, 0.0646], ["S", "4b", 0.25, 0.0713, 0.7063], ["S", "4b", 0.25, 0.2822, 0.2301], ["S", "4b", 0.25, 0.39, 0.7133]], "relaxed_in": "r²SCAN+rVV10", "starting_structure": "a calculated one from the Alexandria database"}, "ground_state": {"method": "r²SCAN+rVV10", "program": "our DFT code", "energy_above_hull_meV_per_atom": 63, "magnetic_order": "none"}, "notes_on_the_results": {"notes": ["Relaxing moves the nearest atoms: 4 S by between 1.20 Å inwards and 0.42 Å outwards. That counts only the distance from the site, and the whole move is up to 3.37 Å. The distances that shorten by 0.4 Å or more, to under 3.6 Å, are 1 S–S from 3.76 to 2.09 Å, 1 S–Y from 6.25 to 2.96 Å, 1 S–S from 3.86 to 2.12 Å, 1 S–S from 3.60 to 3.06 Å, 1 Ga–S from 5.94 to 3.46 Å and 1 S–S from 6.56 to 3.60 Å.", "The crystal's gap in r²SCAN+rVV10 is 2.21 eV, and the vacancy leaves 1.0 electrons in it, about 1.0 eV above the valence band.", "A learned potential (PET-OMat) gave DFT its first guess. It also pushed the atoms around this vacancy to look for other minima, and the lowest that it reached in that way led DFT to a higher form. Seven further starting structures for DFT had a new bond between two of the vacancy's anions, or one anion moved into the empty site. One of the second kind gave the lowest form. Also relaxed: the same site from a starting structure with an anion in the empty site, 0.09 eV higher (its largest move is S's 1.64 Å, its shortest new contact is S–S at 2.05 Å and its highest filled level lies about 0.5 eV above the valence band); the same site from a starting structure with bonded anions, 0.19 eV higher (its largest move is S's 1.27 Å, its shortest new contact is S–S at 2.05 Å and its highest filled level lies about 0.5 eV above the valence band); the same site from its first guess, 0.26 eV higher (its largest move is S's 1.12 Å, its shortest new contact is S–S at 2.12 Å and its highest filled level lies about 0.4 eV above the valence band); the same site from a pushed guess, 0.32 eV higher.", "Our separate study of its charges, by VASP in the same functional, gave the neutral vacancy 4.26 eV against its element. So a lower form may have been missed here, though that study's supercell and single k-point may account for a few tenths of an eV."]}, "run_times": {"this_property": ["The learned potential PET-OMat, relaxations of a supercell with a vacancy (59 atoms, 1 defect position): 50 s on 16 vCPUs (AMD EPYC).", "Our DFT code, r²SCAN+rVV10 relaxation in a fixed cell, 21 runs (4 k-points): from 19 s (60 atoms, 5 steps) to 2.1 min (59 atoms, spin-polarised, 10 steps) on 16 vCPUs, summing to 20 min.", "Our DFT code, r²SCAN+rVV10 single point, 24 runs (59 atoms, spin-polarised): from 19 s (4 k-points) to 58 s (12 k-points) on 16 vCPUs (AMD EPYC), summing to 12 min.", "Our DFT code, r²SCAN+rVV10 single point, 2 runs (10 atoms): 8 s (24 k-points) and 15 s (72 k-points) on 4 vCPUs.", "Together these used 8.9 vCPU-hours.", "Its runs, timed or not, include those on the perfect crystal, but not any shared ones behind its element's energy."]}}